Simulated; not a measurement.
{"formula": "Sn2TeSe6", "space_group": "C2/m", "property": "self-trapping of a carrier as a small polaron", "of": {"carrier": "electron"}, "method": {"name": "r²SCAN+rVV10 supercell at one k-point, searched from several distortions in PBEsol, with the carrier's self-interaction avoided by taking its energy from an orbital of the distorted, neutral cell and its forces from a run with a twentieth of it", "program": "VASP 6.6.1, with our DFT code for the permittivities", "known_error": "In 34 cases in oxides and halides, of which only three were free holes, it agreed with measurement on whether a carrier traps itself."}, "notes": ["A starting distortion around a single atom was calculated for Sn, and for no other element.", "Only a few of the crystal's bonds and sites were distorted, so a trap elsewhere isn't ruled out.", "The values leave out spin–orbit coupling."], "caution": "The crystal's structure or ground state is in some doubt; see the notes after the results.", "structure": {"cell": {"a": 16.674, "b": 3.864, "c": 7.734, "beta": 103.06}, "sites": [["Sn", "4i", 0.3327, 0, 0.6649], ["Te", "2a", 0, 0, 0], ["Se", "4i", 0.1725, 0, 0.0898], ["Se", "4i", 0.166, 0, 0.5824], ["Se", "4i", 0.5002, 0, 0.7376]], "relaxed_in": "r²SCAN+rVV10", "starting_structure": "a calculated one from the Alexandria database"}, "values": {"trapping_energy_eV": 0.0}, "ground_state": {"method": "r²SCAN+rVV10", "program": "our DFT code", "energy_above_hull_meV_per_atom": 8, "magnetic_order": "none"}, "notes_on_the_results": {"notes": ["The supercell has 54 atoms, and its images lie 11.6 Å apart. In that cell, at one mean-value k-point, away from Γ, VASP relaxed two starting distortions with PBEsol, in which none bound the electron, and then the likeliest of them with r²SCAN+rVV10. In r²SCAN+rVV10, at that k-point, the undistorted cell's lowest empty orbital is 57% on Se and 40% on Sn, counting only what lies within spheres about the atoms, which would miss much of it if it is s-like.", "No self-trapped electron was found. From the likeliest starting structure it spread too far to count as localised in both functionals, even when the forces that it exerts on the atoms were artificially increased. So the trapping energy is given as 0. A large polaron, wider than the cell, isn't ruled out.", "The remaining notes are on the crystal's structure and ground state.", "In r²SCAN+rVV10, a gap as narrow as this crystal's is often half the real one, or less."]}, "run_times": {"this_property": ["Our DFT code, r²SCAN single point, 2 runs (9 atoms): 8 s (36 k-points) and 15 s (160 k-points) on 4 vCPUs (AMD EPYC).", "Our DFT code, r²SCAN single point with band energies (9 atoms, 96 k-points, bands at 170 k-points): 19 s on 16 vCPUs (AMD EPYC).", "Our DFT code, r²SCAN single point with band energies (9 atoms, 96 k-points, bands at 53 k-points): 19 s on 4 vCPUs (AMD EPYC).", "Our DFT code, r²SCAN DFPT Γ-point phonons, permittivity and Born charges with their ground state (9 atoms, 96 k-points, 288-point k-mesh for the density and further k-points of its own for the field's response): 4.3 min on 16 vCPUs (Intel Xeon)."]}}